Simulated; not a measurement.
{"formula": "Sr2InSbO6", "space_group": "Fm-3m", "property": "Bader charges", "method": {"name": "r²SCAN, with Bader's analysis of the density", "program": "our DFT code", "known_error": "In our tests on over 100 crystals, our DFT code's and VASP's mean charges of an element differed by 0.01 e in the median, and by about 0.3 e at most, in perchlorates, where our DFT code's match a calculation with all the electrons."}, "notes": ["A Bader charge is not an oxidation state: in a salt it's usually smaller, and in an alloy it also counts how the atoms share the space.", "Our own script averages the atoms' charges, and gives any maximum of the density on a bond between two like atoms of a non-metal or metalloid to those atoms.", "The values leave out spin–orbit coupling.", "The remaining notes are on the crystal's structure and ground state.", "The gap of an oxide of Zn, Cd, In or tetravalent Sn in r²SCAN is often half the real one."], "caution": "The crystal's structure or ground state is in some doubt; see the notes after the results.", "structure": {"cell": {"a": 8.146}, "sites": [["Sr", "8c", 0.25, 0.25, 0.25], ["In", "4a", 0, 0, 0], ["Sb", "4b", 0.5, 0.5, 0.5], ["O", "24e", 0.259, 0, 0]], "relaxed_in": "r²SCAN", "starting_structure": "a calculated one from the Materials Project"}, "values": {"mean_charges_e": {"Sr": 1.65, "In": 2.05, "Sb": 3.12, "O": -1.41}, "mean_basin_volumes_Å3": {"Sr": 16.9, "In": 10.4, "Sb": 8.3, "O": 13.8}}, "ground_state": {"method": "r²SCAN", "program": "our DFT code", "energy_above_hull_meV_per_atom": 40, "magnetic_order": "none"}, "notes_on_the_results": {"notes": ["The remaining notes are on the crystal's structure and ground state.", "The crystal lies 40 meV per atom above another structure of this formula, one from the Materials Project in space group P2_1/c."]}, "run_times": {"this_property": ["Our DFT code, r²SCAN single point with Bader charges (10 atoms, 7×7×7 k-mesh): 8 s on 4 vCPUs (AMD EPYC)."]}}